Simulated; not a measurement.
{"material": "amorphous SiO₂/largely crystalline HfO₂ with an oxide layer of 75% Ta and 25% B", "family": "dipole layers between amorphous silica and largely crystalline hafnia", "design": {"dopant": "Ta", "codopant": "B", "share": 25}, "added_cations_1e14_per_cm2": {"B": 1.81, "Ta": 5.44}, "method": "Learned potentials made this structure. NEP89 quenched the two films, and PET-MAD relaxed them, and then, with every mass set to 25 u, melted the middle of the stack at 5000 K, held it at 3200 K for 4.5 ps, cooled it to 1400 K in 9 ps and then to 100 K, and relaxed it. r²SCAN at 500 eV (PAW, Γ point, dipole correction) then relaxed it for up to 12 steps, towards 0.12 eV/Å. Atoms tagged 0 stayed where the potentials put them, and those tagged 2 moved as one body. The undoped stacks' and crystalline oxides' values were calculated beforehand in the DFT code, with the same PAW files. A threshold shift is the vacuum step of a blank, which is the same stack with a layer of HfO₂, less this stack's.", "check_against_measurements": "This method missed its check: for six elements, differences between mean shifts were 0.32 V off, where 0.25 was allowed and predicting no change gives 0.44. That supports a large change's direction, and not its size. The other quantities are unchecked.", "limits": "There is no silicon channel, gate metal or fixed charge, and the layer was put at the interface by hand. The potentials have no explicit long-range electrostatics. PET-MAD's energies favour large dipoles more than r²SCAN's do, so it probably exaggerates differences between layers. The slab's free faces can set its gap. The melt's height is fixed by an assumed volume for each oxide, which the added thickness mostly repeats.", "note": "This is one small glass. Its step scatters from glass to glass by 0.6 to 1.2 V, depending on the layer, so only the mean of many is a prediction. A state's shares are as the DFT code divides it among the atoms, and another division would give other shares.", "zero_of_the_shifts": "The blank only adds HfO₂ to HfO₂, which should shift nothing, yet its vacuum step lies 0.26 ± 0.05 V from that of the stack with no layer, for an unknown cause. So the zero of these shifts is unsure by about that much, and those from the blank were mostly more negative than the measured ones. This layer's mean shift is negative from the blank and positive from the stack with no layer, so the calculation doesn't show which way it moves a threshold.", "threshold_shift_of_all_cells_V": {"mean": -0.189, "standard_error": 0.071, "cells": 127, "mean_from_the_stack_with_no_layer": 0.075}, "r2SCAN": {"vacuum_step_hafnia_less_silica_eV": -0.649, "slab_gap_eV": 3.624, "highest_filled_state_shares": {"Si": 0.0, "O": 0.94, "Hf": 0.05, "Ta": 0.0, "B": 0.0}, "lowest_empty_state_shares": {"Si": 0.01, "O": 0.35, "Hf": 0.04, "Ta": 0.6, "B": 0.01}, "threshold_shift_V": -0.617, "largest_force_left_eV_per_angstrom": 0.079, "dopants": {"B": {"effective_coordination_number": 2.94, "oxygen_bond_angstrom": 1.381, "share_of_its_oxygens_on_Si": 0.17, "share_of_its_oxygens_on_Hf": 0.5}, "Ta": {"effective_coordination_number": 4.83, "oxygen_bond_angstrom": 1.915, "share_of_its_oxygens_on_Si": 0.23, "share_of_its_oxygens_on_Hf": 0.54}}, "Si_O_Si_bridges": 44, "oxygens_on_one_Si": 8, "O_O_bonds": 0}, "structure_from_the_learned_potentials": {"cell_angstrom": [10.5, 10.5, 29.0], "elements": "Si O Si O O O O O O Si O O Si O O O Si O O O Si O O O Si O O O O O Si O Si Si Si Si Si Si O O O O O Si Si O O O Si O O Si O Si Si O O Si O Si O O O O Si O O O O O Si O O O O Hf O O O O Hf O O Hf O Hf Hf O O O O O Hf O Hf O Hf O Hf Hf Hf O Hf O Hf O Hf O Hf O O Hf O O Hf O Hf O O O O O O Hf Hf Hf Hf O O O O Hf O O O O O O O O O Hf O O O Ta O O B Ta Ta O O O O Ta O O Ta O O O O O O O B O Ta O", "tags": "11010110011110111000000011111010111100011100100100101001100110111001000112222112122212121111211211121212221122211211221112111221122222221111221211111111111111111111111111", "positions_angstrom": [[8.071, 5.884, 11.382], [7.122, 4.608, 11.75], [9.562, 9.841, 6.322], [1.609, 4.996, 11.57], [8.583, 8.67, 5.713], [9.579, 5.384, 11.118], [3.506, 3.371, 10.766], [3.155, 3.699, 7.877], [9.185, 4.072, 5.617], [4.304, 6.642, 13.435], [3.078, 0.816, 9.307], [10.135, 8.467, 12.007], [7.586, 8.18, 9.559], [2.905, 9.26, 7.609], [3.749, 8.963, 10.186], [5.765, 3.534, 9.668], [2.699, 9.715, 9.197], [1.441, 1.63, 7.312], [7.373, 2.01, 5.796], [2.531, 6.176, 7.326], [7.741, 3.559, 6.248], [5.068, 5.57, 7.606], [2.299, 7.861, 5.386], [6.284, 1.317, 8.068], [2.715, 2.018, 10.356], [1.401, 2.708, 9.629], [8.964, 9.059, 9.819], [8.305, 1.381, 13.233], [5.592, 2.433, 12.138], [8.574, 0.166, 7.338], [4.496, 1.279, 12.467], [7.752, 3.458, 7.903], [4.973, 8.965, 11.264], [6.861, 2.587, 8.91], [3.153, 4.904, 11.121], [6.524, 3.246, 11.123], [7.122, 0.737, 6.811], [2.515, 6.272, 5.709], [0.587, 4.054, 7.332], [3.013, 1.241, 11.762], [4.049, 5.41, 12.368], [8.145, 2.395, 16.801], [2.121, 0.061, 5.408], [1.067, 1.28, 5.743], [8.913, 8.247, 13.089], [4.037, 5.784, 5.232], [10.129, 0.573, 5.409], [1.176, 9.376, 9.791], [3.575, 5.255, 8.161], [0.416, 9.106, 6.833], [7.66, 6.633, 10.028], [7.108, 8.424, 6.412], [8.013, 6.967, 12.594], [5.492, 5.781, 6.046], [1.964, 9.177, 6.283], [5.146, 10.365, 12.082], [5.985, 3.863, 18.263], [1.657, 3.068, 8.049], [7.347, 8.009, 7.972], [0.138, 4.742, 12.143], [6.344, 8.809, 10.398], [6.373, 9.893, 6.253], [4.683, 7.875, 12.429], [3.426, 5.689, 9.722], [10.305, 9.421, 10.691], [0.985, 2.749, 5.034], [1.237, 5.369, 5.161], [7.622, 2.262, 10.343], [6.233, 7.219, 5.78], [6.572, 4.59, 5.72], [0.334, 4.105, 5.731], [3.061, 6.808, 14.478], [0.585, 1.486, 20.338], [2.431, 8.162, 22.145], [0.668, 3.228, 23.96], [4.18, 7.048, 22.432], [5.926, 5.642, 21.946], [10.066, 0.881, 18.129], [1.423, 1.914, 13.743], [7.684, 0.422, 23.897], [4.081, 2.764, 18.567], [4.176, 3.232, 23.959], [0.675, 0.419, 23.903], [4.174, 1.797, 22.434], [2.237, 6.698, 18.112], [0.68, 7.045, 22.439], [9.46, 5.263, 19.929], [7.672, 3.231, 23.956], [4.19, 6.692, 20.3], [9.349, 3.616, 18.587], [9.276, 9.012, 18.292], [7.82, 1.526, 20.117], [9.423, 4.381, 23.534], [2.379, 4.066, 15.237], [5.804, 5.51, 19.79], [2.419, 0.385, 21.949], [5.898, 10.429, 19.669], [9.332, 6.508, 18.409], [9.537, 10.4, 19.84], [2.422, 4.38, 23.534], [7.611, 7.973, 18.678], [5.924, 2.913, 22.139], [6.175, 1.941, 16.037], [4.173, 5.672, 23.9], [0.67, 1.795, 22.432], [4.187, 8.48, 23.96], [2.518, 5.837, 16.152], [4.126, 9.512, 19.81], [5.925, 4.382, 23.528], [7.68, 8.481, 23.958], [5.931, 8.165, 22.137], [0.465, 7.741, 18.366], [9.198, 4.104, 15.49], [9.423, 5.641, 21.953], [2.488, 5.509, 19.769], [6.398, 6.388, 18.001], [9.433, 9.633, 23.529], [9.434, 8.163, 22.145], [4.138, 4.244, 19.948], [0.656, 6.758, 20.263], [6.222, 9.228, 18.135], [0.685, 8.478, 23.966], [2.067, 0.785, 16.03], [0.764, 2.716, 18.665], [2.53, 0.057, 19.941], [7.676, 1.797, 22.428], [5.933, 9.63, 23.529], [7.554, 6.771, 20.338], [2.38, 3.968, 18.134], [5.928, 0.388, 21.946], [7.671, 5.674, 23.906], [7.68, 7.048, 22.433], [4.177, 0.422, 23.902], [2.421, 2.909, 22.148], [9.429, 0.388, 21.942], [2.417, 5.637, 21.95], [4.299, 1.552, 20.229], [0.884, 9.37, 19.697], [7.563, 4.238, 20.139], [2.424, 1.438, 18.489], [0.674, 5.67, 23.91], [2.432, 9.63, 23.534], [7.688, 9.474, 20.2], [9.422, 2.915, 22.14], [4.212, 2.309, 16.492], [9.593, 6.01, 15.181], [0.761, 4.252, 20.042], [0.467, 6.298, 16.365], [9.342, 3.034, 16.273], [7.576, 2.858, 18.785], [2.741, 2.26, 15.062], [6.312, 3.836, 15.46], [7.943, 9.531, 13.284], [5.569, 6.352, 14.437], [9.571, 7.818, 14.483], [10.198, 1.443, 12.982], [10.386, 0.411, 11.435], [10.102, 0.339, 14.706], [0.334, 0.254, 16.428], [7.87, 6.355, 15.897], [10.206, 3.172, 12.274], [10.462, 5.44, 13.578], [4.341, 5.532, 16.758], [4.226, 1.588, 14.042], [6.792, 0.514, 14.817], [0.893, 9.058, 16.809], [7.661, 0.281, 13.801], [0.109, 2.522, 16.502], [6.103, 5.576, 16.095], [6.098, 1.44, 18.117]]}, "structure_after_r2SCAN": {"cell_angstrom": [10.5, 10.5, 29.0], "elements": "Si O Si O O O O O O Si O O Si O O O Si O O O Si O O O Si O O O O O Si O Si Si Si Si Si Si O O O O O Si Si O O O Si O O Si O Si Si O O Si O Si O O O O Si O O O O O Si O O O O Hf O O O O Hf O O Hf O Hf Hf O O O O O Hf O Hf O Hf O Hf Hf Hf O Hf O Hf O Hf O Hf O O Hf O O Hf O Hf O O O O O O Hf Hf Hf Hf O O O O Hf O O O O O O O O O Hf O O O Ta O O B Ta Ta O O O O Ta O O Ta O O O O O O O B O Ta O", "tags": "11010110011110111000000011111010111100011100100100101001100110111001000112222112122212121111211211121212221122211211221112111221122222221111221211111111111111111111111111", "positions_angstrom": [[8.211, 5.727, 11.316], [7.209, 4.515, 11.749], [9.562, 9.841, 6.322], [1.702, 4.84, 11.642], [8.583, 8.67, 5.713], [9.678, 5.11, 11.044], [3.571, 3.283, 10.675], [3.155, 3.699, 7.877], [9.185, 4.072, 5.617], [4.553, 6.48, 13.32], [3.099, 0.741, 9.284], [10.342, 8.209, 11.952], [7.71, 8.057, 9.54], [2.905, 9.26, 7.609], [3.917, 8.884, 10.106], [5.818, 3.533, 9.674], [2.794, 9.63, 9.2], [1.441, 1.63, 7.312], [7.373, 2.01, 5.796], [2.531, 6.176, 7.326], [7.741, 3.559, 6.248], [5.068, 5.57, 7.606], [2.299, 7.861, 5.386], [6.284, 1.317, 8.068], [2.744, 1.947, 10.317], [1.423, 2.658, 9.619], [9.119, 8.878, 9.776], [8.539, 1.18, 13.381], [5.639, 2.347, 12.105], [8.574, 0.166, 7.338], [4.554, 1.176, 12.4], [7.752, 3.458, 7.903], [5.119, 8.866, 11.209], [6.887, 2.569, 8.909], [3.215, 4.797, 11.091], [6.571, 3.182, 11.114], [7.122, 0.737, 6.811], [2.515, 6.272, 5.709], [0.587, 4.054, 7.332], [3.057, 1.172, 11.721], [4.209, 5.275, 12.26], [8.414, 1.914, 16.676], [2.121, 0.061, 5.408], [1.067, 1.28, 5.743], [9.148, 8.01, 13.073], [4.037, 5.784, 5.232], [10.129, 0.573, 5.409], [1.319, 9.182, 9.786], [3.575, 5.255, 8.161], [0.416, 9.106, 6.833], [7.808, 6.495, 9.959], [7.108, 8.424, 6.412], [8.197, 6.804, 12.519], [5.492, 5.781, 6.046], [1.964, 9.177, 6.283], [5.219, 10.277, 12.004], [6.239, 3.131, 18.163], [1.657, 3.068, 8.049], [7.347, 8.009, 7.972], [0.211, 4.454, 12.091], [6.519, 8.712, 10.412], [6.373, 9.893, 6.253], [4.882, 7.744, 12.346], [3.399, 5.653, 9.72], [10.452, 9.198, 10.668], [0.985, 2.749, 5.034], [1.237, 5.369, 5.161], [7.654, 2.196, 10.319], [6.233, 7.219, 5.78], [6.572, 4.59, 5.72], [0.334, 4.105, 5.731], [3.329, 6.682, 14.366], [0.858, 0.78, 20.213], [2.73, 7.421, 22.01], [0.968, 2.487, 23.825], [4.479, 6.307, 22.296], [6.225, 4.9, 21.811], [10.317, 0.264, 17.985], [1.568, 1.704, 13.78], [7.984, -0.32, 23.762], [4.34, 2.07, 18.518], [4.475, 2.491, 23.823], [0.974, -0.322, 23.767], [4.473, 1.056, 22.298], [2.534, 6.072, 18.014], [0.979, 6.304, 22.303], [9.728, 4.61, 19.786], [7.971, 2.49, 23.821], [4.492, 5.977, 20.16], [9.631, 2.947, 18.515], [9.578, 8.35, 18.102], [8.114, 0.796, 19.982], [9.722, 3.64, 23.398], [2.551, 3.837, 15.207], [6.094, 4.788, 19.677], [2.718, -0.356, 21.813], [6.182, 9.695, 19.494], [9.664, 5.816, 18.211], [9.81, 9.718, 19.69], [2.721, 3.639, 23.398], [7.923, 7.271, 18.485], [6.223, 2.172, 22.003], [6.404, 1.6, 15.991], [4.472, 4.931, 23.764], [0.969, 1.054, 22.296], [4.486, 7.739, 23.825], [2.805, 5.63, 15.97], [4.406, 8.789, 19.636], [6.224, 3.641, 23.392], [7.979, 7.74, 23.822], [6.23, 7.424, 22.001], [0.77, 7.121, 18.251], [9.497, 3.845, 15.746], [9.722, 4.9, 21.817], [2.768, 4.814, 19.648], [6.688, 5.662, 17.889], [9.732, 8.892, 23.394], [9.733, 7.422, 22.009], [4.434, 3.536, 19.882], [0.932, 6.07, 20.115], [6.498, 8.495, 17.966], [0.984, 7.736, 23.83], [2.326, 0.372, 15.903], [1.045, 2.059, 18.606], [2.823, -0.657, 19.807], [7.975, 1.056, 22.292], [6.232, 8.889, 23.393], [7.897, 6.046, 20.171], [2.67, 3.269, 18.118], [6.227, -0.353, 21.811], [7.97, 4.932, 23.77], [7.979, 6.307, 22.297], [4.476, -0.32, 23.766], [2.72, 2.168, 22.013], [9.728, -0.354, 21.806], [2.716, 4.896, 21.815], [4.587, 0.8, 20.115], [1.14, 8.694, 19.611], [7.831, 3.518, 20.039], [2.693, 0.74, 18.38], [0.973, 4.929, 23.775], [2.731, 8.889, 23.398], [7.978, 8.744, 20.019], [9.722, 2.174, 22.004], [4.448, 1.918, 16.425], [9.78, 5.71, 15.209], [1.026, 3.575, 19.971], [0.779, 6.08, 16.211], [9.628, 2.63, 16.306], [7.855, 2.159, 18.69], [2.885, 1.999, 15.102], [6.61, 3.49, 15.344], [8.2, 9.317, 13.23], [5.822, 6.061, 14.259], [9.804, 7.522, 14.446], [10.405, 1.152, 12.987], [10.504, 0.177, 11.395], [10.442, -0.143, 14.553], [0.652, -0.302, 16.304], [8.055, 6.191, 15.849], [10.405, 2.864, 12.18], [10.413, 5.07, 13.55], [4.603, 5.148, 16.544], [4.301, 1.414, 13.976], [6.883, 0.186, 14.714], [1.331, 8.573, 16.767], [7.864, 0.029, 13.791], [0.379, 2.036, 16.418], [6.347, 5.229, 15.918], [6.393, 0.754, 17.969]]}, "run_times": ["melt and quench of 2 cells with the learned potential PET-MAD, 64 runs (170 atoms): 2,229 to 7,857 s each on 4 vCPUs (AMD EPYC, Intel Xeon).", "r²SCAN relaxation, 128 runs (170 atoms): 117 to 1,176 s each on 16 vCPUs (AMD EPYC, Intel Xeon).", "HSE06 single point, 4 runs (170 atoms): 427 to 1,407 s each on 16 vCPUs (AMD EPYC, Intel Xeon)."]}